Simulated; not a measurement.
{"formula": "Ni8Sn", "space_group": "I4/mmm", "property": "Bader charges", "method": {"name": "r²SCAN, with Bader's analysis of the density", "program": "our DFT code", "known_error": "In our tests on over 100 crystals, our DFT code's and VASP's mean charges of an element differed by 0.01 e in the median, and by about 0.3 e at most, in perchlorates, where our DFT code's match a calculation with all the electrons."}, "notes": ["A Bader charge is not an oxidation state: in a salt it's usually smaller, and in an alloy it also counts how the atoms share the space.", "Our own script averages the atoms' charges, and gives any maximum of the density on a bond between two like atoms of a non-metal or metalloid to those atoms.", "Electrons between the atoms, as in an electride, count as an atom's unless the density has a maximum there.", "The values leave out spin–orbit coupling.", "The remaining notes are on the crystal's structure and ground state.", "r²SCAN can give a metal moments that are too large, or that the real one lacks, and can choose the wrong order."], "values": {"mean_charges_e": {"Ni": -0.07, "Sn": 0.58}, "mean_basin_volumes_Å3": {"Ni": 11.1, "Sn": 14.4}}, "structure": {"cell": {"a": 7.576, "c": 3.593}, "sites": [["Ni", "8h", 0.3264, 0.3264, 0], ["Ni", "8i", 0.3412, 0, 0], ["Sn", "2a", 0, 0, 0]], "relaxed_in": "r²SCAN", "starting_structure": "a calculated one from the Alexandria database"}, "ground_state": {"method": "r²SCAN", "program": "our DFT code", "energy_above_hull_meV_per_atom": 54, "magnetic_order": "ferromagnetic"}, "run_times": {"this_property": ["Our DFT code, r²SCAN single point with Bader charges (9 atoms, 1,029 k-points, spin-polarised): 1.9 min on 4 vCPUs (AMD EPYC)."]}}